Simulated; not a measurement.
{"formula": "C18H26K2N2O4S4", "space_group": "P-1", "property": "Seebeck coefficient against doping and temperature", "of": {"carriers": "holes"}, "method": {"name": "Boltzmann equation at a constant relaxation time, on r²SCAN's bands with spin–orbit coupling and without rVV10", "program": "The DFT code and BoltzTraP2 26.3.1", "known_error": "In our only tests with gaps over 1 eV in r²SCAN, on three oxides and TiCoSb, whose gaps reach 2.2 eV, it fell short of all 14 measured coefficients, typically by a third. Our checks add no k-points between the lines that a note describes, so a value can occasionally be off by several times what they show, above all where many bands cross near an edge, as in a supercell."}, "notes": ["Each mass is that of one parabolic band with as many holes and the same conductivity or Seebeck coefficient.", "While one sign of carrier conducts, the coefficient depends on how the relaxation time changes with energy, and not on its length. The second set of values has scattering in proportion to the density of states, which in doped crystals missed measurements by more, nearly always falling short, and sometimes had the wrong sign.", "The highest power factor is sought among the dopings of 10¹⁷ to 10²¹ per cm³ that give the coefficient the carriers' own sign, and leave the Fermi level within 0.5 eV of the gap.", "Doping only moves the Fermi level in the static crystal's bands, which is crude at 10²¹ per cm³. Phonon drag and polarons are left out, and whether the crystal can be so doped or so heated isn't calculated.", "The remaining notes are on the crystal's structure and ground state.", "The gap in r²SCAN+rVV10 is typically 20 to 30% too narrow, by our tests."], "caution": "Some of these results are doubtful; see the notes after them.", "structure": {"cell": {"a": 6.333, "b": 7.98, "c": 12.025, "alpha": 102.23, "beta": 102.98, "gamma": 92.35}, "sites": [["K", "2i", 0.0852, 0.1778, 0.4068], ["C", "2i", 0.0129, 0.1233, 0.8259], ["C", "2i", 0.0903, 0.7952, 0.8654], ["C", "2i", 0.1142, 0.1442, 0.1378], ["C", "2i", 0.124, 0.6182, 0.888], ["C", "2i", 0.1526, 0.9812, 0.1567], ["C", "2i", 0.2163, 0.063, 0.828], ["C", "2i", 0.2553, 0.9005, 0.8483], ["C", "2i", 0.3383, 0.4711, 0.7554], ["C", "2i", 0.4951, 0.4282, 0.0326], ["O", "2i", 0.2807, 0.0052, 0.5639], ["O", "2i", 0.4746, 0.7033, 0.5418], ["N", "2i", 0.3237, 0.5493, 0.8649], ["H", "2i", 0.0164, 0.4699, 0.1646], ["H", "2i", 0.0187, 0.7516, 0.1923], ["H", "2i", 0.1306, 0.6232, 0.9806], ["H", "2i", 0.2442, 0.2269, 0.1266], ["H", "2i", 0.3119, 0.9348, 0.1595], ["H", "2i", 0.343, 0.1418, 0.8104], ["H", "2i", 0.3758, 0.1012, 0.6178], ["H", "2i", 0.3669, 0.9054, 0.5585], ["H", "2i", 0.343, 0.4258, 0.0604], ["H", "2i", 0.4131, 0.853, 0.8474], ["H", "2i", 0.3861, 0.621, 0.5658], ["H", "2i", 0.4519, 0.6622, 0.4564], ["H", "2i", 0.4968, 0.6952, 0.0256], ["S", "2i", 0.1248, 0.4709, 0.6393], ["S", "2i", 0.4293, 0.624, 0.2627]], "relaxed_in": "r²SCAN+rVV10", "starting_structure": "a measured one from the Crystallography Open Database"}, "values": {"net_doping_per_cm3": [1e+18, 1e+19, 1e+20, 1e+21], "seebeck_coefficient_microvolt_per_K": {"300 K": [689, 491, 291, 79], "600 K": [731, 533, 334, 132], "900 K": [751, 552, 353, 149]}, "seebeck_coefficient_with_scattering_by_density_of_states_microvolt_per_K": {"300 K": [695, 496, 296, 83], "600 K": [740, 541, 343, 143], "900 K": [759, 561, 362, 159]}, "seebeck_coefficient_by_axis_microvolt_per_K": {"best conducting": {"300 K": [688, 490, 290, 77], "600 K": [731, 532, 334, 132], "900 K": [751, 552, 353, 149]}, "second": {"300 K": [688, 489, 291, 96], "600 K": [731, 533, 334, 130], "900 K": [750, 551, 352, 147]}, "third": {"300 K": [722, 524, 324, 106], "600 K": [736, 538, 338, 127], "900 K": [749, 550, 351, 143]}}, "conductivity_over_relaxation_time_1e18_per_ohm_m_s": {"300 K": [0.0018, 0.018, 0.18, 1.3], "600 K": [0.001, 0.01, 0.1, 0.81], "900 K": [0.00073, 0.0073, 0.072, 0.61]}, "conductivity_over_relaxation_time_by_axis_1e18_per_ohm_m_s": {"best conducting": {"300 K": [0.005, 0.05, 0.48, 3.4], "600 K": [0.0028, 0.028, 0.27, 2.2], "900 K": [0.002, 0.02, 0.19, 1.6]}, "second": {"300 K": [0.00033, 0.0033, 0.032, 0.23], "600 K": [0.00019, 0.0019, 0.019, 0.15], "900 K": [0.00013, 0.0013, 0.013, 0.11]}, "third": {"300 K": [0.00015, 0.0015, 0.015, 0.13], "600 K": [9.9e-05, 0.00099, 0.0097, 0.082], "900 K": [7e-05, 0.0007, 0.0069, 0.059]}}, "fermi_level_below_the_valence_band_top_eV": {"300 K": [-0.17, -0.12, -0.05, 0.02], "600 K": [-0.38, -0.27, -0.14, -0.01], "900 K": [-0.6, -0.42, -0.24, -0.05]}, "conductivity_mass_in_electron_masses": {"300 K": [15, 16, 16, 22], "600 K": [27, 27, 28, 35], "900 K": [39, 39, 39, 47]}, "seebeck_mass_in_electron_masses": {"300 K": [4.6, 4.5, 4.4, 2.8], "600 K": [3.1, 3.1, 3.1, 2.5], "900 K": [2.4, 2.4, 2.4, 2.0]}, "highest_power_factor_over_relaxation_time_1e10_W_per_m_K2_s": {"300 K": 1.8, "600 K": 1.7, "900 K": 1.5}, "doping_at_that_power_factor_per_cm3": {"300 K": 3e+20, "600 K": 5e+20, "900 K": 6e+20}, "seebeck_coefficient_at_that_power_factor_microvolt_per_K": {"300 K": 198, "600 K": 200, "900 K": 202}, "gap_of_these_bands_eV": 2.99}, "ground_state": {"method": "r²SCAN+rVV10", "program": "dft", "energy_above_hull_meV_per_atom": 121, "magnetic_order": "none"}, "notes_on_the_results": {"notes": ["The holes are so heavy that they may hop rather than move in bands, which the calculation assumes.", "The bands have a gap of 2.99 eV, against a gap of 2.99 eV without spin–orbit coupling.", "Within 0.3 eV of their top, the valence bands have maxima at the zone-boundary point k = (0.5, 0.5, −0.5) (one valley) and at the zone-boundary point k = (0.5, 0.5, −0.5) (one valley, 0.11 eV lower). Here k is in the reciprocal axes of the conventional cell. Valleys with a barrier of under 15 meV between them count as one. Where two bands cross, the interpolation can make the crossing look like a valley.", "The sums count the calculated bands' states within 1.2 eV of the band edges, with BoltzTraP2's limit on the Fermi function's argument (fd._FD_XMAX) set to 60. For the second set, our script finds the mean squared velocity at each energy in bins of 0.005 meV, on up to eight randomly shifted k-meshes.", "BoltzTraP2 interpolated the bands from 532 k-points that symmetry leaves distinct, and misses further points near the edges by about 1 meV. The crystal's lattice planes lie up to 11.4 Å apart, so each k-point near a band edge was put on a line of 12 across the zone, at right angles to those planes. As a check, the sums were repeated with lines of half as many, and with a Fourier series that is smoother from one line to the next, each time with other random shifts. That changes the given tables of Seebeck coefficients and conductivities by 1% or less, with a coefficient's size taken as at least 86 μV/K and at most 500.", "The values without an axis are for grains of all orientations side by side. In so low a symmetry the axes are the conductivity's principal ones, which are found anew at each doping and temperature. It can conduct under 5% as well along the third as it does at best, so the coefficient there is of little use."]}, "run_times": {"this_property": ["r²SCAN single point, 2 runs (56 atoms): 9 s (20 k-points) and 18 s (72 k-points) on 16 vCPUs (AMD EPYC).", "r²SCAN single point with band energies, 3 runs (56 atoms, 20 k-points): from 18 s (bands at 64 k-points) to 25 s (bands at 105 k-points) on 16 vCPUs (AMD EPYC), summing to 64 s.", "r²SCAN+SOC single point with band energies, 2 runs (56 atoms, 20 k-points): 67 s (bands at 37 k-points) and 2.0 min (bands at 162 k-points) on 16 vCPUs.", "r²SCAN+SOC single point with band energies, 2 runs (56 atoms, 20 k-points): 2.3 min (bands at 185 k-points) and 8.7 min (bands at 186 k-points) on 16 vCPUs (Intel Xeon).", "BoltzTraP2, band interpolation and Boltzmann transport, 3 runs (56 atoms, 12 bands): from 13 s (268 irreducible k-points) to 17 s (532 irreducible k-points) on 4 vCPUs (AMD EPYC), summing to 45 s.", "BoltzTraP2, band interpolation and search for valleys (56 atoms, 12 bands, 167 irreducible k-points): 2 s on 4 vCPUs (Intel Xeon).", "Together these used 4.2 vCPU-hours."]}}